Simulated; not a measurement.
{"formula": "MnNpCl5", "space_group": "C2/c", "property": "Mössbauer parameters", "of": {"nucleus": "237Np"}, "method": {"name": "r²SCAN", "program": "dft", "known_error": "In our tests its isomer shifts missed 6 measured ones by 6 mm/s on average, of a range of 92."}, "notes": ["The parameters are for atoms at rest. They are calculated with harder PAW data than usual. Velocities are for the γ ray of 59.54 keV. They are calculated without the U, on the structure and in the magnetic order that r²SCAN+U gave. The coupling is eQVzz, for the ground level's tabulated quadrupole moment Q of +3886 mb (Stone, IAEA, INDC(NDS)-0833, 2021).", "The isomer shift is against NpAl₂, from the density at the nucleus by a straight line that is fitted to the measured shifts of 6 sites. So few sites, of which only one is in a metal, make the known error itself unsure. The one of Np(VI) was missed by 16 mm/s when it was left out of the fit. We haven't compared this nucleus's calculated couplings with measured ones.", "Spin–orbit coupling is left out, which can move the gradients at and beside Np. In our tests it moved some heavy elements' by next to nothing, and Bi's in Bi₂Se₃ by over half.", "The gradients are those of the magnetic state, whose order, uneven filling of the orbitals or slight distortion can give a site a gradient or an asymmetry that the structure's symmetry forbids.", "The remaining notes are on the crystal's structure and ground state.", "The ground state's moments on neptunium are the spins alone, without the orbital moments that spin–orbit coupling brings. The real moments on neptunium, and their order, may be quite different, or they may vanish.", "In our tests on five chlorides and bromides, the gap in r²SCAN with a U was up to 1.5 eV too narrow.", "With spin–orbit coupling a gap in r²SCAN+U is usually too narrow, so it needn't be nearer the real one than the gap without.", "r²SCAN+U can choose the wrong magnetic order, or give one to a crystal that really has none."], "caution": "The crystal's structure or ground state is in some doubt; see the notes after the results.", "values": {"sites": {"Np": {"isomer_shift_mm_per_s": 31, "quadrupole_coupling_mm_per_s": null}}}, "structure": {"cell": {"a": 10.858, "b": 9.605, "c": 10.312, "beta": 119.55}, "sites": [["Mn", "4e", 0, 0.1527, 0.25], ["Np", "4c", 0.25, 0.25, 0], ["Cl", "4e", 0, 0.6772, 0.25], ["Cl", "8f", 0.1201, 0.3042, 0.1665], ["Cl", "8f", 0.1605, 0.0235, 0.4638]], "relaxed_in": "r²SCAN+U (U = 1.7 eV on Mn and 1 eV on Np)", "starting_structure": "a calculated one from the Alexandria database"}, "ground_state": {"method": "r²SCAN+U", "program": "dft", "energy_above_hull_meV_per_atom": 112, "magnetic_order": "antiferromagnetic", "kind_of_order_is_decided_in_this_method": false}, "notes_on_the_results": {"notes": ["At Np the calculation gives a quadrupole coupling eQVzz of −18.36 mm/s, from Vzz = −9.38 at 51° to its shortest bond (to Cl) and η = 0.65, with Vzz in 10²¹ V/m².", "No quadrupole coupling is given as a value, since the f shell may be partly filled, and this calculation can't be relied on for which of its orbitals are filled.", "No hyperfine field is given, since at Np it usually comes mostly from the 5f electrons' orbital moment, which needs spin–orbit coupling.", "The remaining notes are on the crystal's structure and ground state.", "The magnetic order is undecided, since the lowest states are too close to rank with confidence.", "The electrons with a U may settle in several states, and this is the lowest that a search found in this cell."]}, "run_times": {"this_property": ["r²SCAN single point, 2 runs (28 atoms, spin-polarised): 79 s (16 k-points) and 2.8 min (48 k-points) on 16 vCPUs (Intel Xeon).", "r²SCAN single point with electric field gradients (28 atoms, 48 k-points, spin-polarised, 800 eV cutoff): 17 min on 16 vCPUs (Intel Xeon).", "Together these used 5.6 vCPU-hours."]}}